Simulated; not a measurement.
{"formula": "CaO2", "space_group": "Pna2_1", "property": "electronic permittivity and Born charges", "method": {"name": "HSE06 perturbation theory, with the ions held, on the structure from r²SCAN", "program": "dft", "known_error": "In our tests of HSE06 on 19 crystals without moments, the electronic permittivity was typically 2% from the measured one, and at worst 35% too low."}, "notes": ["The indices and the reflectance, at normal incidence, hold well below the gap and above the vibrations, and the polarisability is by Clausius and Mossotti's relation. A single permittivity is a mean over directions, and the single index and the reflectance follow from the mean electronic permittivity. The principal indices are listed lowest first, and the birefringence is their spread.", "Tensors have x along a and y in the plane of a and b, and a Born tensor is that of the atom at its site's listed position, with a row for each direction of the field. An element's sites are numbered in the structure's order.", "The structure's stability wasn't tested in HSE06.", "The remaining notes are on the crystal's structure and ground state.", "The gap in r²SCAN is typically 20 to 30% too narrow, by our tests."], "structure": {"cell": {"a": 7.035, "b": 3.581, "c": 5.908}, "sites": [["Ca", "4a", 0.1264, 0.1534, 0], ["O", "4a", 0.081, 0.3492, 0.3933], ["O", "4a", 0.1653, 0.1592, 0.5946]], "relaxed_in": "r²SCAN", "starting_structure": "a calculated one from the Open Quantum Materials Database"}, "values": {"electronic_permittivity": 3.0, "refractive_index": 1.73, "principal_refractive_indices": [1.707, 1.714, 1.773], "birefringence": 0.065, "reflectance_below_the_gap": 0.072, "electronic_polarisability_Å3_per_formula_unit": 3.55, "electronic_permittivity_tensor": [[2.94, 0, 0], [0, 2.92, 0], [0, 0, 3.14]], "born_charges_e": [{"site": "Ca", "mean": 2.41, "tensor": [[2.5, 0.01, 0.18], [0.01, 2.45, -0.08], [-0.1, 0.09, 2.27]]}, {"site": "O1", "mean": -1.23, "tensor": [[-1.28, -0.1, 0.04], [-0.12, -1.22, -0.05], [0.05, -0.05, -1.18]]}, {"site": "O2", "mean": -1.18, "tensor": [[-1.22, -0.14, 0.17], [-0.14, -1.23, -0.05], [0.13, -0.05, -1.09]]}]}, "measured": ["Measured on CaO2 (tetragonal, I4/mmm): refractive index 1.895 (at 589 nm)."], "ground_state": {"method": "r²SCAN", "program": "dft", "energy_above_hull_meV_per_atom": 0, "magnetic_order": "none"}, "run_times": {"this_property": ["HSE06 single point (12 atoms, 16 k-points): 10 s on 16 vCPUs (AMD EPYC).", "HSE06 DFPT permittivity and Born charges with their ground state (12 atoms, 16 k-points, further k-points of its own for the field's response): 32 s on 16 vCPUs (AMD EPYC).", "Together these used 11 vCPU-minutes."]}}